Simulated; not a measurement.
{"formula": "Co4ZnGe6", "space_group": "I-42m", "property": "electric field gradients and quadrupole couplings", "method": {"name": "r²SCAN", "program": "dft", "known_error": "In our tests on 74 crystals, 83 quadrupole couplings of various elements lay typically 10% from the measured ones, and within 25% four times in five, though small ones can be far off."}, "notes": ["The gradients are for atoms at rest. Vzz is the tensor's principal value of largest size. A coupling is the size of eQVzz/h, for the isotope's tabulated quadrupole moment Q (Stone, IAEA, INDC(NDS)-0833, 2021). A site's number counts its element's sites in the structure's order.", "The remaining notes are on the crystal's structure and ground state.", "r²SCAN puts the magnetic metals Cr, Fe and Co too low in energy beside many of their compounds, so one that has been made can seem unstable, most of all where that element is among its competing phases."], "caution": "Some of these results are doubtful; see the notes after them.", "structure": {"cell": {"a": 6.054, "c": 8.632}, "sites": [["Co", "8i", 0.186, 0.186, 0.4232], ["Zn", "2a", 0, 0, 0], ["Ge", "4c", 0, 0.5, 0], ["Ge", "8i", 0.1591, 0.1591, 0.7091]], "relaxed_in": "r²SCAN", "starting_structure": "a guess, made by putting other elements into another crystal's structure, and relaxing or resizing it with learned potentials"}, "values": {"sites": {"Co": {"Vzz_1e21_V_per_m2": -2.25, "asymmetry": 0.6, "Vzz_axis": "at right angles to c", "isotope": "59Co", "quadrupole_coupling_size_MHz": 22.9, "highest_NQR_line_MHz": 4.72}, "Zn": {"Vzz_1e21_V_per_m2": 4.75, "asymmetry": 0.0, "isotope": "67Zn", "quadrupole_coupling_size_MHz": 14.0, "highest_NQR_line_MHz": 4.2}, "Ge1": {"Vzz_1e21_V_per_m2": 16.7, "asymmetry": 0.97, "isotope": "73Ge", "quadrupole_coupling_size_MHz": 79.1, "highest_NQR_line_MHz": 12.1}, "Ge2": {"Vzz_1e21_V_per_m2": -16.4, "asymmetry": 0.28, "isotope": "73Ge", "quadrupole_coupling_size_MHz": 77.5, "highest_NQR_line_MHz": 12.8}}}, "ground_state": {"method": "r²SCAN", "program": "dft", "energy_above_hull_meV_per_atom": 52, "magnetic_order": "none"}, "notes_on_the_results": {"notes": ["By Löwdin's projections, Co's d orbitals hold 8.07 electrons, and dxy + dx²−y² − (dxz + dyz)/2 − dz² is −0.15, with z along the axis of Vzz. These counts move charge from anions to cations, so they compare only between sites with like neighbours, and to about 0.03 electron. A positive imbalance makes Vzz more positive, but uneven p orbitals, which aren't counted, often outweigh it.", "At Zn, Ge1 and Ge2, a coarser mesh of k-points may change the gradient by up to a quarter, or by 0.04 × 10²¹ V/m² where it is small.", "Where the asymmetry is near 1, Vzz's sign and axis say little."]}, "run_times": {"this_property": ["r²SCAN single point with electric field gradients (11 atoms, 11×11×11 k-mesh): 20 s on 16 vCPUs (AMD EPYC).", "r²SCAN single point with electric field gradients (11 atoms, 8×8×8 k-mesh): 33 s on 4 vCPUs (AMD EPYC).", "r²SCAN single point (11 atoms, 8×8×8 k-mesh): 45 s on 4 vCPUs (AMD EPYC).", "Together these used 11 vCPU-minutes."]}}